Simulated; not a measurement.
{"material": "Au₅Sn with Bi on 1 of 4 Sn sites", "family": "alloyed compounds of solder joints and wire bonds", "design": {"compound": "Au5Sn", "pad_additive": "none", "pad_percent": 20, "solder_additive": "Bi", "solder_percent": 20}, "formula": "Au20Sn3Bi", "started_from": "a measured structure of the plain compound (Osada et al., Transactions of the Japan Institute of Metals, 1974; Crystallography Open Database 1510571)", "space_group_of_that_start": "R32", "method": "r²SCAN, at 0 K, with the cell and atoms relaxed and without spin–orbit coupling", "check_against_measurements": {"summary": "For plain compounds the change of volume passed its check against diffraction, where differences between two missed by 1.6 percentage points (root mean square, 106 crystals), or 2.1 for those of Fe and Co (19). So did an additive's effect on it in alloys without Fe or Co, missing by 0.8 in 10 series. The heat was compared with calorimetry on 52 crystals, and on 11 additions, whose effects it missed by 3.7 kJ for each mole of atoms, against a bar of 2.5, and the energy above rivals is unchecked.", "properties": {"change of volume": {"bar": "missed, with an error in an additive's effect of 1.01 percentage points in alloys with Fe or Co, the only ones that missed, against a bar of 1 and 1.7 for predicting no change", "least_change_taken_as_resolved": "2.2 percentage points"}, "heat of reaction": {"bar": "missed, with an error in a change of 11 kJ for each mole of atoms, against a bar of 8 and 27 for predicting no change", "least_change_taken_as_resolved": "11.1 kJ/mol of atoms"}}}, "warnings": "The compound is in the lowest of the ordered structures that were tried, which isn't always the one that is known, and it may form only when hot or under pressure. Most measured compounds of Cu, Ni, Fe and Co give out more heat than is calculated, so a positive heat needn't mean that one doesn't form. The rivals are the elements and a list of binary compounds, calculated in the same way, with no solid solutions or ternary compounds. Phonons aren't tested.", "volume_change_on_forming_from_the_solid_elements_percent": -4.8, "heat_of_formation_kJ_per_mole_of_atoms": -0.09, "energy_above_its_rivals_kJ_per_mole_of_atoms": 4.56, "rivals_lowest_mixture_by_shares_of_the_atoms": {"Au": 0.708, "Bi": 0.042, "AuSn": 0.25}, "largest_move_of_an_atom_on_relaxing_angstrom": 0.15, "largest_strain_of_the_cells_shape_percent": 0.8, "passes_the_test_of_stability": true, "test_of_stability": "On relaxing, no atom moves by over 0.6 Å and the cell's shape strains by at most 12%. The crystal also lies at most 5 kJ for each mole of atoms above its rivals, or, if the compound without additives already lies above its own rivals, at most 5 kJ more than that.", "volume_cubic_angstrom_per_atom": 18.656, "density_g_per_cm3": 16.706, "structure_before_relaxing": {"cell_angstrom": [[5.7056, -5.179, 0.0], [5.7056, 5.179, 0.0], [-4.701, 0.0, 7.6398]], "symbols": ["Au", "Au", "Au", "Au", "Au", "Bi", "Au", "Au", "Au", "Au", "Au", "Sn", "Au", "Au", "Au", "Au", "Au", "Sn", "Au", "Au", "Au", "Au", "Au", "Sn"], "fractional_positions": [[0.25395, 0.75395, 0.1693], [0.24605, 0.74605, 0.8307], [0.41843, 0.08157, 0.16315], [0.41315, 0.08685, 0.5], [0.66842, 0.83158, 0.33685], [0.75, 0.25, 0.5], [0.75395, 0.25395, 0.1693], [0.74605, 0.24605, 0.8307], [0.91842, 0.58158, 0.16315], [0.91315, 0.58685, 0.5], [0.16843, 0.33157, 0.33685], [0.25, 0.75, 0.5], [0.00395, 0.00395, 0.6693], [0.99605, 0.99605, 0.3307], [0.16842, 0.33158, 0.66315], [0.16315, 0.33685, 0.0], [0.41843, 0.08158, 0.83685], [0.5, 0.5, 0.0], [0.50395, 0.50395, 0.6693], [0.49605, 0.49605, 0.3307], [0.66842, 0.83158, 0.66315], [0.66315, 0.83685, -0.0], [0.91843, 0.58157, 0.83685], [-0.0, 0.0, 0.0]]}, "structure_after_relaxing": {"cell_angstrom": [[5.6606, -5.1927, -0.0289], [5.6606, 5.1927, -0.0289], [-4.7043, -0.0, 7.6403]], "symbols": ["Au", "Au", "Au", "Au", "Au", "Bi", "Au", "Au", "Au", "Au", "Au", "Sn", "Au", "Au", "Au", "Au", "Au", "Sn", "Au", "Au", "Au", "Au", "Au", "Sn"], "fractional_positions": [[0.2568, 0.75655, 0.16853], [0.24345, 0.7432, 0.83147], [0.39925, 0.08807, 0.15437], [0.41621, 0.07261, 0.49962], [0.6729, 0.81901, 0.33315], [0.75103, 0.24897, 0.5], [0.75308, 0.2595, 0.16764], [0.7405, 0.24692, 0.83236], [0.92113, 0.58104, 0.165], [0.92739, 0.58379, 0.50038], [0.17337, 0.32437, 0.34145], [0.25534, 0.74466, 0.5], [0.01189, -2e-05, 0.67202], [1.00002, 0.98811, 0.32798], [0.18099, 0.3271, 0.66685], [0.15078, 0.34413, -0.01052], [0.41896, 0.07887, 0.835], [0.49837, 0.50163, 0.0], [0.50533, 0.51366, 0.67648], [0.48634, 0.49467, 0.32352], [0.67563, 0.82663, 0.65855], [0.65587, 0.84922, 0.01052], [0.91193, 0.60075, 0.84564], [-0.00654, 0.00654, 0.0]]}, "additives_sites": "One ordered arrangement, the lowest that the learned potential PET-MAD found on relaxing candidates. It also gave the starting volume.", "unused_percentage": "Where the design's additive is \"none\", nothing is added, and the percentage beside it has no effect.", "run_times": ["search of arrangements with the learned potential PET-MAD, 2 runs (24 atoms): 14 to 16 s each on 16 vCPUs (AMD EPYC, Intel Xeon).", "r²SCAN relaxation of the cell, 3 runs (24 atoms): 466 to 1,745 s each on 16 vCPUs (AMD EPYC, Intel Xeon).", "r²SCAN bands in the DFT code (24 atoms): 223 s on 16 vCPUs (AMD EPYC)."]}